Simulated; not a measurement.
{"property": "formation energy and charge levels of a defect in a 2D semiconductor or insulator", "host": "monolayer WSe₂ (2H)", "formula": "WSe2", "defect": "Mn on a site of W beside a vacancy on a site of Se", "symbol": "Mn_W–v_Se", "series": ["Atoms on a site of W, beside a vacancy on a site of Se, in monolayer WSe₂, with what is put in changing", "Monolayers with Mn on the site of a cation beside a vacancy on the site of an anion, with the host changing"], "method": "Plane-wave PAW DFT in our DFT code, on a free-standing monolayer that repeats only in its plane, with no symmetry and no vibrations. r²SCAN+rVV10 made 92 rough relaxations in a cell of 48 sites at one k-point, from different sites, remade bonds, random moves and net spins, and from the lowest neutral shapes among 120 relaxations in the learned potential PET-MAD and in another. r²SCAN+rVV10 relaxed the lowest few at each charge in the main cell of 108 sites at Γ, and HSE06, which has no dispersion here, relaxed the lowest few of those, and each charge's shape at the next. r²SCAN+rVV10 also tried HSE06's lowest. rev-vdW-DF2 relaxed only r²SCAN+rVV10's lowest, or failing that HSE06's. Each of these three functionals has its own lattice, which is held. Forces were brought under 0.025 eV/Å. The charges from −2 to +2 were tried. The screened hybrid is a single point on HSE06's structure. It is r²SCAN with a share of exact exchange that follows the sheet's calculated screening, from 6% at short range to 100% at long range. Spin–orbit coupling is only in the values that name it, which are single points with any moment along the normal. Each listed charge's lowest state in the main cell was tested by our DFT code's search for lower electronic states. A charged cell is corrected to a lone defect by our own form of the dielectric-slab correction (after Komsa and others, Phys. Rev. X 4, 031044), with r²SCAN+rVV10's static polarisabilities and the far atoms' potentials.", "lab_check_and_known_error": "This kind missed its lab check for levels, sites and ionisation energies, and passed it for the type of doping. The levels were measured by tunnelling in Mo and W dichalcogenides on substrates, while these sheets are free, and are themselves uncertain by 0.1 to 0.35 eV. With spin–orbit shifts added, HSE06's one-electron levels missed 21 measured depths by 0.30 eV on average (14% of the gap, against a mark of 10%), mostly by being shallower, and ordered 87% of clearly different pairs rightly. Its charge transition levels missed 12 by 0.29 eV (15%), the screened hybrid's by 0.27 (14%), and both ordered only 55% rightly. HSE06 had the measured type of doping in 24 of 26 cases, and the site, shape or spin in 10 of 14, some of them measured on thicker crystals, and two hosts' ionisation energies missed by 3% on average. Before doubtful measurements were set aside those were 25 of 29, 10 of 15 and, for three hosts, 6%. No formation energy was checked against a measurement. In r²SCAN+rVV10, and mostly in Mo and W dichalcogenides, a cell about twice as large moved formation energies and levels by 0.02 eV on average (under 1% of the mean energy or gap), though a shallow carrier's can move by 0.2. In that functional VASP repeated 49 formation energies to 0.02 eV on average (0.7% of their mean size), and 99 levels to under 0.01 eV (0.3% of the gap). In 59 cases from across this kind, a search with three times the starts found an HSE06 state that was over 0.1 eV lower (4% of a typical gap) at 10 of 195 charges, by up to 0.85 eV, though at none in a Mo or W dichalcogenide.", "definitions": "A defect counts as named while its guests stay near their sites and no other atom leaves its own by most of a bond. Other defects of the same atoms, such as swaps, weren't searched in full. Charge transition levels are thermodynamic, between the lowest shapes and spins found at each charge, and include the weakly screened energy of charging a sheet in vacuum. Of the band gaps, only the screened hybrid's and G₀W₀'s have that energy too, so a level just beyond another method's edge (a negative depth) can be inside a free sheet's gap. The screened hybrid's depths can be a few tenths of an eV too large, as its gap is mostly wider than G₀W₀'s and lacks spin–orbit coupling. A substrate or a dielectric would narrow the gap, and make donors and acceptors shallower. A carrier spreads over the cell if its mean weight on the outer half of the atoms is over 60% of that on all. A charge that is only such a carrier isn't counted, and a method that doesn't hold a charge has no value for its levels. A defect that is positive at mid-gap acts as a donor, and one that is negative as an acceptor, while a neutral one may still be a deep trap. There two charges are given where a level lies within 0.1 eV, and a neutral defect's spread carrier counts as given up. The screening length is 2π times the in-plane polarisability. One-electron levels are Kohn–Sham eigenvalues above that method's valence band, aligned by the far atoms with no charge correction. They're among the ten bands on either side of the last filled one, less those that spread over the cell. Without spin or spin–orbit coupling each holds two electrons. HSE06's solid reservoirs have r²SCAN+rVV10's cells, which are scaled to its own minimum unless they hold layers, chains or molecules. In a limit that is rich in one of the host's elements, the monolayer sets the other's, and no further compound is considered. A method in which the monolayer is unstable against its elements has no such limits. Heights count from the bent sheet, and nearest atoms are in Å from the defect's middle, with z along the normal. Moments are Hirshfeld's. A small v is a vacancy.", "notes": ["The functionals differ over magnetic metals, and HSE06 suits them least, so formation energies from metallic Mn are less sure, though the levels don't rest on that. In HSE06, r²SCAN+rVV10 and rev-vdW-DF2 that metal has 4.0, 2.8 and 0.5 μB, and a cohesion of 2.3, 3.3 and 4.0 eV an atom.", "Mn_W–v_Se(+1) has opposed moments in HSE06, which favours them, so it may be a broken-symmetry stand-in for the true spin state. Its largest moment is 3.5 μB there, and 3.0 in r²SCAN+rVV10.", "Mn_W–v_Se(+1) ended with other moments in rev-vdW-DF2 than it started with.", "Mn_W–v_Se(0) has opposed moments in HSE06, which favours them, so it may be a broken-symmetry stand-in for the true spin state. Its largest moment is 3.4 μB there, and 2.7 in r²SCAN+rVV10.", "Mn_W–v_Se(0) ended with other moments in rev-vdW-DF2 than it started with.", "Mn_W–v_Se(-1) has opposed moments in HSE06, which favours them, so it may be a broken-symmetry stand-in for the true spin state. Its largest moment is 3.4 μB there, and 2.8 in r²SCAN+rVV10.", "Mn_W–v_Se(-1) ended with other moments in rev-vdW-DF2 than it started with.", "In r²SCAN+rVV10 the level to the charge +2 lies well inside the valence band, and isn't listed."], "host_values": {"lattice_constants_Å": {"HSE06": [3.287], "r²SCAN+rVV10": [3.299], "rev-vdW-DF2": [3.304]}, "bonds_in_HSE06_Å": {"W–Se": [2.52]}, "band_gap_eV": {"HSE06": 2.08, "screened hybrid": 2.58, "r²SCAN+rVV10": 1.7, "rev-vdW-DF2": 1.6, "r²SCAN+rVV10 with spin–orbit coupling": 1.41, "G₀W₀ from r²SCAN, on HSE06's structure": 2.35}, "valence_band_from_the_vacuum_eV": {"HSE06": -5.47, "screened hybrid": -5.77, "r²SCAN+rVV10": -5.34, "rev-vdW-DF2": -5.31, "r²SCAN+rVV10 with spin–orbit coupling": -5.09}, "static_screening_length_in_r²SCAN+rVV10_Å": 44.1, "formation_energy_eV_per_formula_unit": {"HSE06": -1.94, "r²SCAN+rVV10": -1.62, "rev-vdW-DF2": -1.48}}, "formation_energy_when_neutral_eV": {"from α-Mn, bcc W and solid Se (P3_121)": {"HSE06": 3.89, "r²SCAN+rVV10": 3.35, "rev-vdW-DF2": 3.29}, "on the two limits": "They are lower bounds, since a guest's own compounds with the host's elements may form first, which can raise them by several eV.", "W-rich, with Mn from α-Mn": {"HSE06": 2.92, "r²SCAN+rVV10": 2.54, "rev-vdW-DF2": 2.55}, "Se-rich, with Mn from α-Mn": {"HSE06": 1.94, "r²SCAN+rVV10": 1.72, "rev-vdW-DF2": 1.81}}, "energy_to_part_it_into_its_two_neutral_defects_eV": {"HSE06": 1.04, "r²SCAN+rVV10": 0.92, "rev-vdW-DF2": 0.71}, "charge_with_the_Fermi_level_at_mid_gap": {"HSE06": "0", "screened hybrid": "0", "r²SCAN+rVV10": "0", "rev-vdW-DF2": "0"}, "charges_stable_within_the_gap": {"HSE06": [1, 0, -1], "screened hybrid": [1, 0, -1]}, "charge_transition_levels": [{"transition": "(+1/0)", "from_the_vacuum_eV": {"HSE06": -5.32, "screened hybrid": -5.37, "r²SCAN+rVV10": -5.39, "rev-vdW-DF2": -5.68, "r²SCAN+rVV10 with spin–orbit coupling": -5.36}, "above_the_valence_band_eV": {"HSE06": 0.16, "screened hybrid": 0.4, "r²SCAN+rVV10": -0.05, "rev-vdW-DF2": -0.37, "r²SCAN+rVV10 with spin–orbit coupling": -0.27}, "below_the_conduction_band_eV": {"HSE06": 1.92, "screened hybrid": 2.18, "r²SCAN+rVV10": 1.75, "rev-vdW-DF2": 1.97, "r²SCAN+rVV10 with spin–orbit coupling": 1.68}}, {"transition": "(0/-1)", "from_the_vacuum_eV": {"HSE06": -4.16, "screened hybrid": -4.17, "r²SCAN+rVV10": -4.15, "rev-vdW-DF2": -4.06, "r²SCAN+rVV10 with spin–orbit coupling": -4.14}, "above_the_valence_band_eV": {"HSE06": 1.32, "screened hybrid": 1.6, "r²SCAN+rVV10": 1.19, "rev-vdW-DF2": 1.26, "r²SCAN+rVV10 with spin–orbit coupling": 0.95}, "below_the_conduction_band_eV": {"HSE06": 0.76, "screened hybrid": 0.98, "r²SCAN+rVV10": 0.51, "rev-vdW-DF2": 0.34, "r²SCAN+rVV10 with spin–orbit coupling": 0.46}}, {"transition": "(-1/-2)", "from_the_vacuum_eV": {"HSE06": -3.24, "screened hybrid": -3.19, "r²SCAN+rVV10": -3.15, "rev-vdW-DF2": -3.07, "r²SCAN+rVV10 with spin–orbit coupling": -3.15}, "above_the_valence_band_eV": {"HSE06": 2.24, "screened hybrid": 2.58, "r²SCAN+rVV10": 2.19, "rev-vdW-DF2": 2.24, "r²SCAN+rVV10 with spin–orbit coupling": 1.94}, "below_the_conduction_band_eV": {"HSE06": -0.16, "screened hybrid": 0.0, "r²SCAN+rVV10": -0.49, "rev-vdW-DF2": -0.64, "r²SCAN+rVV10 with spin–orbit coupling": -0.53}}], "agreement_of_the_methods": "HSE06, r²SCAN+rVV10 and rev-vdW-DF2 agree on the sign of the formation energy from the elements, and span 0.60 eV, or 15% of the largest. HSE06, screened hybrid, r²SCAN+rVV10 and rev-vdW-DF2 agree on its charge at mid-gap. From the vacuum, the 4 functionals' (+1/0) levels span 0.36 eV, or 17% of HSE06's gap. From the vacuum, the 4 functionals' (0/-1) levels span 0.11 eV, or 5% of HSE06's gap. From the vacuum, the 4 functionals' (-1/-2) levels span 0.17 eV, or 8% of HSE06's gap.", "states": [{"charge": 1, "method": "HSE06", "net_spin_μB": 2, "structure": "One Mn lies 0.13 Å along the normal and 0.34 Å sideways from a site of W, with 5 Se at 2.42 (×4) and 2.50 Å and 4 W at 3.05 (×2) and 3.34 (×2) Å. A site of Se is empty, and around it W–W is 3.28 Å, against 3.29 Å in the perfect sheet. The two sites are 2.52 Å apart.", "largest_moments_μB": ["Mn 3.46", "W -0.24", "W -0.24", "W -0.22", "W -0.22", "Se -0.11", "Se -0.11"], "Bader_charges_e": ["Mn +0.97"], "one_electron_levels_in_the_gap_eV": {"HSE06": ["0.89: up, empty, 62% on W, 34% on Se", "1.18: up, empty, 52% on W, 38% on Se, 10% on Mn", "1.35: up, empty, 62% on W, 33% on Se, 5% on Mn", "1.44: up, empty, 64% on Se, 27% on Mn, 10% on W", "1.64: up, empty, 68% on W, 30% on Se", "0.95: down, empty, 59% on W, 33% on Se, 8% on Mn", "1.69: down, empty, 71% on W, 24% on Se, 6% on Mn", "1.88: down, empty, 51% on W, 34% on Se, 16% on Mn", "1.98: down, empty, 64% on W, 36% on Se"], "r²SCAN+rVV10 with spin–orbit coupling": ["0.31: empty", "0.35: empty", "0.68: empty", "0.79: empty", "0.98: empty", "1.01: empty", "1.05: empty", "1.10: empty", "1.33: empty"]}, "charge_correction_eV": 0.74, "nearest_atoms": ["Mn 0.00 -1.12 -0.18", "Se 0.00 1.01 -1.49", "Se -1.62 -1.69 1.54", "Se 1.62 -1.69 1.54", "Se 1.71 -1.80 -1.76", "Se -1.71 -1.80 -1.76", "W -1.64 2.17 -0.11", "W 1.64 2.18 -0.11", "W -1.69 -3.66 -0.05", "W 1.69 -3.66 -0.05", "Se 3.19 1.13 1.59", "Se -3.19 1.13 1.59", "Se -1.61 3.95 1.64", "Se 1.61 3.95 1.64", "W 3.32 -0.76 -0.08", "W -3.32 -0.76 -0.08", "Se 0.00 -4.61 -1.69", "Se 0.00 -4.56 1.61"], "next_states_found": [{"higher_by_eV": {"HSE06": 0.28}, "net_spin_μB": 4, "structure": "One Mn lies 0.14 Å along the normal and 0.43 Å sideways from a site of W, with 5 Se at 2.40 (×2), 2.44 (×2) and 2.52 Å and 4 W at 2.97, 3.02, 3.32 and 3.45 Å. A site of Se is empty, and around it W–W is 3.35 Å, against 3.29 Å in the perfect sheet. The two sites are 2.52 Å apart."}, {"higher_by_eV": {"HSE06": 1.76}, "net_spin_μB": 0, "structure": "One Mn lies 0.10 Å along the normal and 0.05 Å sideways from a site of W, with 5 Se at 2.37 and 2.41 (×4) Å and 6 W at 3.18 (×2), 3.23 (×2) and 3.29 (×2) Å. A site of Se is empty, and around it W–W is 3.13 Å, against 3.29 Å in the perfect sheet. The two sites are 2.52 Å apart."}]}, {"charge": 0, "method": "HSE06", "net_spin_μB": 1, "structure": "One Mn lies 0.11 Å along the normal and 0.11 Å sideways from a site of W, with 5 Se at 2.44 (×2), 2.46 (×2) and 2.49 Å and 6 W at 3.22 (×2), 3.30 (×2) and 3.38 (×2) Å. A site of Se is empty, and around it W–W is 3.06 Å, against 3.29 Å in the perfect sheet. The two sites are 2.52 Å apart.", "largest_moments_μB": ["Mn 3.37", "W -0.28", "W -0.27", "W -0.27", "W -0.27", "W -0.22", "W -0.22"], "Bader_charges_e": ["Mn +0.94"], "one_electron_levels_in_the_gap_eV": {"HSE06": ["0.13: up, filled, 70% on W, 28% on Se", "1.21: up, empty, 60% on W, 36% on Se, 5% on Mn", "1.27: up, empty, 51% on W, 39% on Se, 9% on Mn", "1.51: up, empty, 65% on Se, 27% on Mn, 8% on W", "1.64: up, empty, 60% on W, 34% on Se, 6% on Mn", "0.06: down, filled, 54% on W, 32% on Se, 14% on Mn", "1.90: down, empty, 77% on W, 21% on Se", "2.02: down, empty, 53% on W, 35% on Se, 12% on Mn"], "r²SCAN+rVV10 with spin–orbit coupling": ["0.66: empty", "0.80: empty", "1.06: empty", "1.14: empty", "1.22: empty", "1.29: empty"]}, "nearest_atoms": ["Mn 0.00 -1.00 -0.18", "Se 1.58 -1.77 1.53", "Se -1.58 -1.77 1.53", "Se 1.67 -1.88 -1.74", "Se -1.67 -1.88 -1.74", "Se 0.00 0.93 -1.75", "W 1.53 2.00 -0.13", "W -1.53 2.00 -0.13", "Se 3.14 1.03 1.57", "Se -3.14 1.03 1.57", "Se -1.57 3.80 1.61", "Se 1.57 3.80 1.61", "W 1.67 -3.76 -0.05", "W -1.67 -3.76 -0.05", "W -3.29 -0.88 -0.07", "W 3.29 -0.88 -0.07"], "next_states_found": [{"higher_by_eV": {"HSE06": 0.17}, "net_spin_μB": 3, "structure": "One Mn lies 0.13 Å along the normal and 0.39 Å sideways from a site of W, with 5 Se at 2.42 (×4) and 2.49 Å and 4 W at 3.02 (×2) and 3.37 (×2) Å. A site of Se is empty, and around it W–W is 3.37 Å, against 3.29 Å in the perfect sheet. The two sites are 2.52 Å apart."}, {"higher_by_eV": {"HSE06": 0.62}, "net_spin_μB": 5, "structure": "One Mn lies 0.12 Å along the normal and 0.49 Å sideways from a site of W, with 5 Se at 2.42 (×4) and 2.60 Å and 4 W at 2.95 (×2) and 3.37 (×2) Å. A site of Se is empty, and around it W–W is 3.19 Å, against 3.29 Å in the perfect sheet. The two sites are 2.52 Å apart."}]}, {"charge": -1, "method": "HSE06", "net_spin_μB": 2, "structure": "One Mn lies 0.11 Å along the normal and 0.20 Å sideways from a site of W, with 5 Se at 2.44 (×4) and 2.49 Å and 6 W at 3.16 (×2), 3.33 (×2) and 3.44 (×2) Å. A site of Se is empty, and around it W–W is 3.15 Å, against 3.29 Å in the perfect sheet. The two sites are 2.52 Å apart.", "largest_moments_μB": ["Mn 3.37", "W -0.25", "W -0.25", "Se -0.16", "W -0.15", "W -0.14", "Se -0.08"], "Bader_charges_e": ["Mn +0.97"], "one_electron_levels_in_the_gap_eV": {"HSE06": ["0.18: up, filled, 69% on W, 29% on Se", "0.75: up, filled, 61% on W, 35% on Se", "1.50: up, empty, 51% on W, 39% on Se, 10% on Mn", "1.76 (×2): up, empty, 48% on Se, 35% on W, 17% on Mn", "0.09: down, filled, 70% on W, 28% on Se", "0.29: down, filled, 63% on W, 30% on Se, 7% on Mn", "0.38: down, filled, 54% on W, 32% on Se, 14% on Mn"], "r²SCAN+rVV10 with spin–orbit coupling": ["0.02: filled", "0.11: filled", "0.18: filled", "0.57: filled", "1.03: empty", "1.19: empty", "1.35: empty"]}, "charge_correction_eV": 0.75, "nearest_atoms": ["Mn 0.00 -1.05 -0.18", "Se -1.60 -1.72 1.53", "Se 1.60 -1.73 1.53", "Se 1.69 -1.84 -1.75", "Se -1.69 -1.84 -1.74", "Se 0.00 0.92 -1.70", "W -1.58 2.01 -0.13", "W 1.58 2.01 -0.13", "W 1.70 -3.70 -0.05", "W -1.70 -3.70 -0.05", "Se 3.17 1.07 1.59", "Se -3.18 1.07 1.59", "Se -1.58 3.83 1.61", "Se 1.58 3.83 1.61", "W 3.32 -0.80 -0.07", "W -3.32 -0.80 -0.07", "Se 0.00 -4.64 -1.68"], "next_states_found": [{"higher_by_eV": {"HSE06": 0.29}, "net_spin_μB": 4, "structure": "One Mn lies 0.10 Å along the normal and 0.38 Å sideways from a site of W, with 5 Se at 2.41 (×2), 2.43 (×2) and 2.56 Å and 4 W at 3.04 (×2) and 3.35 (×2) Å. A site of Se is empty, and around it W–W is 3.30 Å, against 3.29 Å in the perfect sheet. The two sites are 2.52 Å apart."}]}, {"charge": -2, "method": "HSE06", "net_spin_μB": 3, "structure": "One Mn lies 0.08 Å along the normal and 0.07 Å sideways from a site of W, with 5 Se at 2.44 (×2), 2.47 (×2) and 2.53 Å and 6 W at 3.29 (×4) and 3.35 (×2) Å. A site of Se is empty, and around it W–W is 3.10 Å, against 3.29 Å in the perfect sheet. The two sites are 2.52 Å apart.", "largest_moments_μB": ["Mn 3.58", "W -0.23", "W -0.23", "Se -0.12", "W 0.10", "W 0.10", "Se -0.09"], "Bader_charges_e": ["Mn +1.02"], "one_electron_levels_in_the_gap_eV": {"HSE06": ["0.21: up, filled, 69% on W, 28% on Se", "0.91: up, filled, 53% on W, 38% on Se, 8% on Mn", "0.97: up, filled, 59% on W, 36% on Se, 5% on Mn", "1.87 (×2): up, empty, 49% on Se, 34% on W, 17% on Mn", "0.18: down, filled, 70% on W, 27% on Se", "0.33: down, filled, 61% on W, 31% on Se, 8% on Mn", "0.47 (×2): down, filled, 55% on W, 34% on Se, 12% on Mn"], "r²SCAN+rVV10 with spin–orbit coupling": ["0.07 (×2): filled", "0.20: filled", "0.28: filled", "0.78: filled", "0.81: filled", "1.30: empty", "1.36: empty"]}, "charge_correction_eV": 3.01, "nearest_atoms": ["Mn 0.00 -0.98 -0.16", "Se -1.57 -1.80 1.52", "Se 1.57 -1.80 1.52", "Se 1.65 -1.92 -1.74", "Se -1.66 -1.92 -1.74", "Se 0.00 0.96 -1.77", "W -1.55 1.99 -0.17", "W 1.55 1.99 -0.17", "Se 3.14 1.01 1.56", "Se -3.14 1.01 1.56", "Se -1.58 3.78 1.59", "Se 1.57 3.78 1.59", "W 1.65 -3.82 -0.04", "W -1.65 -3.82 -0.04", "W 3.30 -0.89 -0.08", "W -3.30 -0.89 -0.08"], "next_states_found": [{"higher_by_eV": {"HSE06": 0.27}, "net_spin_μB": 5, "structure": "One Mn lies 0.26 Å sideways from a site of W, with 5 Se at 2.43, 2.62 (×2) and 2.69 (×2) Å and 6 W at 3.06 (×2), 3.31 (×2) and 3.60 (×2) Å. A site of Se is empty, and around it W–W is 3.11 Å, against 3.29 Å in the perfect sheet. The two sites are 2.52 Å apart."}, {"higher_by_eV": {"HSE06": 0.48}, "net_spin_μB": 5, "structure": "One Mn lies 0.12 Å along the normal and 0.37 Å sideways from a site of W, with 5 Se at 2.42 (×4) and 2.62 Å and 4 W at 3.05 (×2) and 3.37 (×2) Å. A site of Se is empty, and around it W–W is 3.23 Å, against 3.29 Å in the perfect sheet. The two sites are 2.52 Å apart."}]}], "lowest_neutral_shapes_of_the_search": [{"method": "r²SCAN+rVV10, roughly, in the small cell", "above_the_lowest_eV": 0.0, "net_spin_μB": 1, "structure": "One Mn lies 0.12 Å along the normal and 0.12 Å sideways from a site of W, with 5 Se at 2.42 (×2) and 2.44 (×3) Å and 6 W at 3.21 (×2), 3.31 (×2) and 3.38 (×2) Å. A site of Se is empty, and around it W–W is 3.09 Å, against 3.30 Å in the perfect sheet. The two sites are 2.52 Å apart."}, {"method": "r²SCAN+rVV10, roughly, in the small cell", "above_the_lowest_eV": 0.23, "net_spin_μB": 3, "structure": "One Mn lies 0.15 Å along the normal and 0.42 Å sideways from a site of W, with 5 Se at 2.40 (×3), 2.42 and 2.45 Å and 4 W at 2.98 (×2) and 3.38 (×2) Å. A site of Se is empty, and around it W–W is 3.39 Å, against 3.30 Å in the perfect sheet. The two sites are 2.52 Å apart."}], "run_times": ["r²SCAN+rVV10 single point in our DFT code (48 atoms): 18 s on 4 vCPUs (AMD EPYC).", "r²SCAN+rVV10 rough relaxations of the search, up to eight in turn, in our DFT code, 21 runs (47 atoms): 57 to 1,315 s each on 4 vCPUs (AMD EPYC, Intel Xeon).", "relaxations with a learned potential, and not DFT (47 atoms): 8 s on one shared H100.", "relaxations with the learned potential PET-MAD, and not DFT (47 atoms): 107 s on 16 vCPUs (AMD EPYC).", "r²SCAN+rVV10 single point in our DFT code, 6 runs (107 to 108 atoms): 36 to 215 s each on 16 vCPUs (AMD EPYC, Intel Xeon).", "r²SCAN+rVV10 relaxation in our DFT code, 16 runs (107 atoms): 107 to 349 s each on 16 vCPUs (AMD EPYC, Intel Xeon).", "HSE06 single point in our DFT code (108 atoms): 14 s on one H200.", "HSE06 relaxation in our DFT code, 16 runs (107 atoms): 16 to 29 s each on one H200.", "HSE06 search for a lower electronic state in our DFT code, 4 runs (107 atoms): 45 to 50 s each on one H200.", "r²SCAN+rVV10 search for a lower electronic state in our DFT code, 4 runs (107 atoms): 360 to 728 s each on 16 vCPUs (AMD EPYC, Intel Xeon).", "screened hybrid single point in our DFT code (108 atoms): 24 s on one H100.", "screened hybrid single point with a search for a lower electronic state in our DFT code, 3 runs (107 atoms): 96 to 104 s each on one H200.", "rev-vdW-DF2 single point in our DFT code (108 atoms): 27 s on 16 vCPUs (AMD EPYC).", "rev-vdW-DF2 relaxation with a search for a lower electronic state in our DFT code, 4 runs (107 atoms): 181 to 449 s each on 16 vCPUs (AMD EPYC, Intel Xeon).", "r²SCAN+rVV10 spin–orbit single point in our DFT code (108 atoms): 14 s on one H100.", "r²SCAN+rVV10 spin–orbit single point with a search for a lower electronic state in our DFT code, 4 runs (107 atoms): 32 to 52 s each on one H200.", "screened hybrid single point with a search for a lower electronic state in our DFT code (107 atoms): 100 s on one H100."]}